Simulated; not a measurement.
{"formula": "SrRhCuAs2", "space_group": "I-4m2", "property": "electric field gradients and quadrupole couplings", "method": {"name": "r²SCAN", "program": "dft", "known_error": "In our tests on 74 crystals, 83 quadrupole couplings of various elements lay typically 10% from the measured ones, and within 25% four times in five, though small ones can be far off."}, "notes": ["The gradients are for atoms at rest. Vzz is the tensor's principal value of largest size. A coupling is the size of eQVzz/h, for the isotope's tabulated quadrupole moment Q (Stone, IAEA, INDC(NDS)-0833, 2021)."], "caution": "Some of these results are doubtful; see the notes after them.", "structure": {"cell": {"a": 4.181, "c": 11.149}, "sites": [["Sr", "2a", 0, 0, 0], ["Rh", "2c", 0, 0.5, 0.25], ["Cu", "2d", 0, 0.5, 0.75], ["As", "4e", 0, 0, 0.3645]], "relaxed_in": "r²SCAN", "starting_structure": "a calculated one from the Alexandria database"}, "values": {"sites": {"Sr": {"Vzz_1e21_V_per_m2": -0.94, "asymmetry": 0.0, "isotope": "87Sr", "quadrupole_coupling_size_MHz": 6.94, "highest_NQR_line_MHz": 1.16}, "Rh": {"Vzz_1e21_V_per_m2": 4.68, "asymmetry": 0.0}, "Cu": {"Vzz_1e21_V_per_m2": 1.43, "asymmetry": 0.0, "Vzz_axis": "along c", "isotope": "63Cu", "quadrupole_coupling_size_MHz": 7.6, "highest_NQR_line_MHz": 3.8}, "As": {"Vzz_1e21_V_per_m2": 9.39, "asymmetry": 0.33, "isotope": "75As", "quadrupole_coupling_size_MHz": 70.6, "highest_NQR_line_MHz": 35.9}}}, "ground_state": {"method": "r²SCAN", "program": "dft", "energy_above_hull_meV_per_atom": 94, "magnetic_order": "none"}, "notes_on_the_results": {"notes": ["By Löwdin's projections, Cu's d orbitals hold 9.72 electrons, and dxy + dx²−y² − (dxz + dyz)/2 − dz² is −0.01, with z along the axis of Vzz. These counts move charge from anions to cations, so they compare only between sites with like neighbours, and to about 0.03 electron. A positive imbalance makes Vzz more positive, but uneven p orbitals, which aren't counted, often outweigh it.", "At Sr, Rh and As, a coarser mesh of k-points may change the gradient by up to a quarter, or by 0.04 × 10²¹ V/m² where it is small."]}, "run_times": {"this_property": ["r²SCAN single point with electric field gradients, 2 runs (5 atoms): 17 s (1,944 k-points) and 61 s (4,000 k-points) on 4 vCPUs (AMD EPYC).", "r²SCAN single point (5 atoms, 864 k-points): 17 s on 4 vCPUs (AMD EPYC).", "Together these used 6.3 vCPU-minutes."]}}